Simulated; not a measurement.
{"formula": "Ti2GaN", "space_group": "P6_3/mmc", "property": "the elastic constants, and the bulk, shear and Young's moduli", "method": {"name": "small strains, starting from the crystal as relaxed in r²SCAN", "program": "VASP 6.6.1", "run_in": "r²SCAN", "as_run": ["VASP strained the relaxed crystal, in r²SCAN."], "in_general": "The cell is strained slightly along each independent direction, its atoms are relaxed, and the elastic constants are read from the stresses, in the ground state's own method and magnetic order. The moduli are Hill's means for a dense polycrystal at 0 K. They say how a perfect crystal gives at first, and nothing of when it yields or breaks. Our DFT code, VASP or ABINIT gives the forces and stresses, and our own scripts fit the constants to them. Outside our DFT code they also relax the atoms, and they correct VASP's stress for its cutoff."}, "notes": ["VASP strained the relaxed crystal, in r²SCAN."], "structure": {"cell": {"a": 2.997, "c": 13.261}, "sites": [["Ti", "4f", "1/3", "2/3", 0.5869], ["Ga", "2c", "1/3", "2/3", 0.25], ["N", "2a", 0, 0, 0]], "relaxed_in": "r²SCAN", "starting_structure": "a calculated one from the Materials Project"}, "values": {"bulk_modulus_in_GPa": 171, "shear_modulus_in_GPa": 120, "Young's_modulus_in_GPa": 292}, "notes_on_the_results": {"notes": ["Elastic constants in GPa (atoms relaxed under strains of about 2%, x along a and y in the plane of a and b): C₁₁ = 328, C₁₂ = 81.4, C₁₃ = 106, C₃₃ = 302, C₄₄ = 130.", "A polycrystal, by Hill's mean: bulk modulus 171 GPa, shear modulus 120 GPa, Young's modulus 292 GPa, Poisson's ratio 0.22."]}, "run_times": {"this_calculation": ["The learned potential PET-OMat, finite-difference Hessian to precondition DFT's relaxation, 4 runs (8 atoms): 9 to 12 s each on 4 vCPUs (Intel Xeon), summing to 42 s.", "VASP, r²SCAN relaxation in a fixed cell for the elastic constants, 2 runs (8 atoms, 2,645 k-points, 3 steps): 16 min each on 16 vCPUs (AMD EPYC).", "VASP, r²SCAN relaxation in a fixed cell for the elastic constants, 2 runs (8 atoms, 2,645 k-points, 3 steps): 50 min to 1.8 h each on 32 vCPUs.", "Together these used 92 vCPU-hours."]}}